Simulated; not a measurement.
{"formula": "Li10Zn3Ge4O16", "space_group": "P1", "property": "relaxed structure and formation energy", "method": {"name": "r²SCAN", "program": "dft", "known_error": "On oxides and halides in our tests, it missed measured formation enthalpies by 0.07 eV per atom and volumes by 1% on average. Its competing phases and elements may have used any of our builds. Put on one zero, their energies agreed within 0.13 meV per atom in nine of ten, but about one magnetic run in fifty ended in another state."}, "notes": ["The hull is built from a list of measured and predicted phases of these elements, in the same method. Most of those were relaxed by a learned potential and then loosely by DFT, which in a few left the potential's cell as it was.", "A label such as Li1 counts that element's sites, in the structure's order.", "The formation energy is relative to bcc Li, hcp Zn, diamond Ge and O₂ molecules.", "The relaxed crystal is itself among the listed phases, one from the Materials Project.", "The gap in r²SCAN is typically 20 to 30% too narrow, by our tests."], "caution": "Some of these results are doubtful; see the notes after them.", "structure": {"cell": {"a": 5.175, "b": 6.303, "c": 10.817, "alpha": 89.91, "beta": 90.3, "gamma": 89.98}, "sites": [["Li", "1a", 0, 0, 0], ["Li", "1a", -0.0012, 0.2436, 0.7628], ["Li", "1a", 0.1171, 0.4976, 0.5044], ["Li", "1a", 0.1495, 0.2621, 0.2732], ["Li", "1a", 0.4311, 0.9709, 0.1756], ["Li", "1a", 0.4692, 0.5193, 0.1781], ["Li", "1a", 0.4881, 0.7448, 0.415], ["Li", "1a", 0.61, 0.7637, 0.9235], ["Li", "1a", 0.6209, 0.994, 0.6747], ["Li", "1a", 0.7703, 0.1904, 0.1513], ["Zn", "1a", -0.005, 0.5047, 1.0052], ["Zn", "1a", 0.122, 0.0043, 0.506], ["Zn", "1a", 0.619, 0.5011, 0.6723], ["Ge", "1a", 0.1223, 0.7473, 0.7522], ["Ge", "1a", 0.49, 0.2506, 0.9289], ["Ge", "1a", 0.6232, 0.2479, 0.4235], ["Ge", "1a", 0.9588, 0.7605, 0.2547], ["O", "1a", 0.0048, 0.7564, 0.9038], ["O", "1a", 0.0067, 0.5203, 0.6759], ["O", "1a", 0.009, 0.9757, 0.676], ["O", "1a", 0.0612, 0.9954, 0.1788], ["O", "1a", 0.0846, 0.5296, 0.1787], ["O", "1a", 0.0941, 0.75, 0.4043], ["O", "1a", 0.1476, 0.2554, 0.928], ["O", "1a", 0.4635, 0.7457, 0.7552], ["O", "1a", 0.5043, 0.473, 0.5024], ["O", "1a", 0.5084, 0.0228, 0.5034], ["O", "1a", 0.5179, 0.2487, 0.2693], ["O", "1a", 0.605, 0.2459, 0.7769], ["O", "1a", 0.6064, 0.4759, 0.0098], ["O", "1a", 0.6048, 0.0342, 0.0148], ["O", "1a", 0.6235, 0.7527, 0.2546], ["O", "1a", 0.9648, 0.2512, 0.4276]], "relaxed_in": "r²SCAN", "before_relaxation": {"source": "a calculated one from the Materials Project", "space_group": "P1", "cell": {"a": 5.231, "b": 6.391, "c": 10.999, "alpha": 90.21, "beta": 90.37, "gamma": 90.42}, "sites": [["Li", "1a", 0, 0, 0], ["Li", "1a", 0.0006, 0.2449, 0.7623], ["Li", "1a", 0.1308, 0.4987, 0.502], ["Li", "1a", 0.1669, 0.2515, 0.273], ["Li", "1a", 0.452, 0.9751, 0.1703], ["Li", "1a", 0.4669, 0.5223, 0.174], ["Li", "1a", 0.4989, 0.7469, 0.4097], ["Li", "1a", 0.6143, 0.7657, 0.9188], ["Li", "1a", 0.6298, 0.9977, 0.6693], ["Li", "1a", 0.791, 0.2233, 0.1461], ["Zn", "1a", 0.0031, 0.5086, 0.9991], ["Zn", "1a", 0.1317, 0.0034, 0.5032], ["Zn", "1a", 0.6275, 0.5039, 0.6683], ["Ge", "1a", 0.1326, 0.7504, 0.7488], ["Ge", "1a", 0.4931, 0.2508, 0.9247], ["Ge", "1a", 0.6379, 0.2509, 0.4191], ["Ge", "1a", 0.9663, 0.7592, 0.2507], ["O", "1a", 0.0136, 0.7598, 0.8995], ["O", "1a", 0.0183, 0.5209, 0.6737], ["O", "1a", 0.0188, 0.978, 0.6734], ["O", "1a", 0.0737, 0.9924, 0.1758], ["O", "1a", 0.0795, 0.521, 0.1756], ["O", "1a", 0.1041, 0.7487, 0.3997], ["O", "1a", 0.1501, 0.253, 0.9263], ["O", "1a", 0.4742, 0.751, 0.7506], ["O", "1a", 0.5192, 0.4766, 0.4973], ["O", "1a", 0.5202, 0.0259, 0.4979], ["O", "1a", 0.5338, 0.2533, 0.2656], ["O", "1a", 0.6042, 0.2483, 0.7722], ["O", "1a", 0.6095, 0.477, 0.0059], ["O", "1a", 0.6126, 0.0367, 0.0096], ["O", "1a", 0.6298, 0.7537, 0.25], ["O", "1a", 0.9798, 0.2517, 0.4256]]}}, "values": {"formation_energy_eV_per_atom": -2.059, "energy_above_hull_meV_per_atom": 14, "cohesive_energy_eV_per_atom": 4.52, "band_gap_eV": 3.96, "gap_is_direct": true, "least_direct_gap_eV": 3.96, "density_g_per_cm3": 3.82, "volume_Å3_per_atom": 10.69, "magnetic_order": "none", "dimensions_of_bonding": 3, "is_polar": true, "nearest_neighbours_Å": {"Ge–O": 1.74, "Li–O": 1.86, "Zn–O": 1.93}, "neighbours": {"Li1, Li2, Li3, Li4, Li5, Li6, Li7 and Li9": "4 O at 1.86 to 2.07 Å [LiO₄, with angles of 93 to 125°]", "Li8": "4 O (2 at 1.97, 1 at 2.04 and 1 at 2.06 Å) [LiO₄, with angles of 92 to 123°]", "Li10": "5 O (3 at 1.87 to 1.97 and 2 at 2.51 to 2.70 Å) and 4 Li at 2.25 to 2.61 Å [2 more O at 3.07 to 3.14 Å]", "Zn1, Zn2 and Zn3": "4 O at 1.93 to 2.02 Å [ZnO₄ tetrahedron, angles 94 to 118°]", "Ge1, Ge2, Ge3 and Ge4": "4 O at 1.74 to 1.80 Å [GeO₄ tetrahedron, angles 104 to 113°]", "O1, O2, O3, O6, O7, O8, O9, O10, O12 and O16": "1 Ge at 1.75 to 1.77 Å, 2 Li at 1.86 to 2.06 Å and 1 Zn at 1.93 to 2.01 Å", "O4, O11 and O14": "1 Ge at 1.75 to 1.77 Å and 4 Li at 1.87 to 2.07 Å", "O5 and O13": "1 Ge at 1.77 to 1.80 Å, 1 Zn at 1.94 to 2.02 Å and 3 Li (2 at 1.98 to 2.04 and 1 at 2.51 to 2.70 Å)", "O15": "1 Ge at 1.74 Å and 3 Li (1 at 1.87, 1 at 1.88 and 1 at 1.90 Å)"}, "shortest_distances_of_other_pairs_Å": {"Li–Zn": 2.69, "Li–Ge": 2.83, "Zn–Ge": 3.11, "Ge–Ge": 3.98}, "lowest_mixture_of_other_formulas": [{"formula": "Li2ZnGeO4", "space_group": "Pc", "share_of_atoms": 0.727, "formation_energy_eV_per_atom": -2.045, "structure_is_from": "the Materials Project"}, {"formula": "Li4GeO4", "space_group": "Cmcm", "share_of_atoms": 0.273, "formation_energy_eV_per_atom": -2.148, "structure_is_from": "the Materials Project"}], "energy_above_that_mixture_meV_per_atom": 14}, "notes_on_the_results": {"notes": ["DFT reaches this structure both by itself and after a learned potential has taken the relaxation's first steps. No distortion of lower symmetry was looked for, except any that an order of spins or orbitals brings, so the crystal may be unstable against one.", "Through its 4 to 5 O, each Li shares edges with 1 to 4 Li, 0 to 1 Zn and 0 to 1 Ge, and corners with 2 to 7 Li (Li–O–Li 98 to 156°), 0 to 4 Zn and 3 to 4 Ge. Through its 4 O, Zn1 shares edges with 2 Li, and corners with 6 Li and 4 Ge. Through their 4 O, Zn2 and Zn3 each share an edge with 1 Li, and corners with 6 Li and 4 Ge. Through its 4 O, each Ge shares an edge with 0 to 1 Li, and corners with 8 to 12 Li and 2 to 4 Zn.", "Learned potentials relaxed some other structures of this formula and put them higher, and DFT didn't calculate them, so one may still be lower.", "No moments survive from a start with parallel spins.", "The band gap is direct, at Γ."]}, "run_times": {"relaxation_and_ground_state": ["The learned potential PET-MAD, first guess at the structure, which DFT may not use (33 atoms): 11 s on 4 vCPUs (Intel Xeon).", "r²SCAN single point, 3 runs (33 atoms): from 31 s (30 k-points, spin-polarised) to 48 s (108 k-points) on 16 vCPUs (Intel Xeon), summing to 2.0 min.", "r²SCAN relaxation, 2 runs (33 atoms): 15 s (30 k-points, 4 steps) and 25 s (18 k-points, 5 steps) on 16 vCPUs (Intel Xeon).", "r²SCAN single point with band energies, 2 runs (33 atoms, 30 k-points): 16 s (bands at 7 k-points) and 60 s (bands at 124 k-points) on 16 vCPUs (Intel Xeon).", "Together these used 64 vCPU-minutes."]}}